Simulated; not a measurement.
{"formula": "Co3S4", "space_group": "Fd-3m", "property": "relaxed structure and ground state", "method": {"name": "r²SCAN", "program": "dft", "in_general": "The crystal is relaxed with density functional theory in a plane-wave PAW code, using r²SCAN, a meta-GGA functional, with spin. DFT starts from a learned potential's guess (PET-MAD or PET-OMat) where that lies near the starting structure, and from the starting structure too where the guess goes far. A few collinear magnetic orders are tried wherever a moment survives, and the relaxation keeps the starting symmetry unless such an order lowers it. All this is at 0 K, for perfectly ordered crystals, without zero-point energy, spin–orbit coupling, a Hubbard U or long-range dispersion forces."}, "values": {"volume_Å3_per_atom": 15.05, "density_g_per_cm3": 4.81, "formation_energy_eV_per_atom": -0.541, "cohesive_energy_eV_per_atom": 4.25, "band_gap_eV": 0.48, "least_direct_gap_eV": 0.62, "magnetic_order": "antiferromagnetic", "net_spin_moment_μB_per_formula_unit": 0.0, "largest_atomic_spin_moment_μB": 2.0}, "structure": {"origin_choice": 2, "cell": {"a": 9.446}, "sites": [["Co", "8a", 0.125, 0.125, 0.125], ["Co", "16d", 0.5, 0.5, 0.5], ["S", "32e", 0.2618, 0.2618, 0.2618]], "relaxed_in": "r²SCAN", "starting_structure": "a measured one from the Crystallography Open Database", "before_relaxation": {"space_group": "Fd-3m", "origin_choice": 2, "cell": {"a": 9.401}, "sites": [["Co", "8a", 0.125, 0.125, 0.125], ["Co", "16d", 0.5, 0.5, 0.5], ["S", "32e", 0.26, 0.26, 0.26]]}}, "measured": ["Measured at an unlisted temperature: a = 9.401 Å (Lundqvist and Westgren, Zeitschrift für anorganische und allgemeine Chemie, 1938; COD 1011005). Cells that old were often given in kX units, and so may be 0.2% too short. The relaxed volume is 1.4% larger. In the measured cell, the relaxed fractional coordinates put every atom within 0.03 Å of its measured place."], "notes_on_the_results": {"notes": ["Relaxed Co₃S₄: space group Fd-3m, 14 atoms in the primitive cell, 15.05 Å³ per atom, 4.81 g/cm³", "Neighbours: Co1 has 4 S at 2.24 Å [CoS₄ tetrahedron]. Co2 has 6 S at 2.26 Å [CoS₆ octahedron, angles 84 to 96°]. S has 4 Co (1 at 2.24 and 3 at 2.26 Å). The shortest Co–Co distance is 3.34 Å.", "Formation energy: −0.541 eV per atom, from ferromagnetic fcc Co (space group Fm-3m, lower in r²SCAN than its usual form) and orthorhombic S₈ (space group Fddd).", "Cohesive energy: 4.25 eV per atom, from free atoms. The elements' own are Co 4.73, S 2.95. The calculated values leave out spin–orbit coupling, which lowers the cohesive energy of this crystal by 0.05 eV per atom, to 4.20. That estimate has only the changes in the elements' own cohesive energies.", "Magnetism: antiferromagnetic, with no net moment. Spins are opposed in all of the Co1–Co1 pairs at 4.09 Å. The spins form alternating (100) layers, 2.4 Å apart. The moments within atomic spheres, whose radii are about 0.4 of each atom's shortest bond and so grow with it, are Co1 ±2.00 μB.", "This is the lowest state found from 16 collinear starts. On the structure relaxed from parallel spins, rougher runs with fewer k-points give the states these energies in meV per magnetic atom, by the share of Co1–Co1 pairs that are opposed: this order (all at 4.11 Å), −121; half at 4.11 Å, −77; parallel, 0; no moments, +749. With each relaxed and with the full k-points, this state lies 128 meV per magnetic atom below parallel spins. In the list, the states at 0 and +749 are metals. The atoms that count as magnetic here are 1/3 of the Co.", "Band gap (r²SCAN): 0.48 eV, indirect, from L to a point near k = (1, 0.08, 0.08). The least direct gap is 0.62 eV, at W. Here k is in the reciprocal axes of the conventional cell."]}, "run_times": {"this_calculation": ["r²SCAN single point, 15 runs (14 atoms): from 7 s (6×6×6 k-mesh, light settings) to 31 s (6×6×6 k-mesh, spin-polarised, light settings) on 4 vCPUs, summing to 4.3 min.", "r²SCAN single point, 5 runs (spin-polarised, light settings): from 10 s (14 atoms, 6×6×6 k-mesh) to 34 s (28 atoms, 108 k-points) on 16 vCPUs, summing to 1.7 min.", "r²SCAN relaxation, 3 runs (14 atoms): from 7 s (6×6×6 k-mesh, 5 steps) to 12 s (6×6×6 k-mesh, spin-polarised, 7 steps) on 16 vCPUs (AMD EPYC), summing to 28 s.", "r²SCAN single point with band energies (14 atoms, 6×6×6 k-mesh, bands at 29 k-points, spin-polarised): 11 s on 16 vCPUs (AMD EPYC).", "r²SCAN single point with band energies, 2 runs (14 atoms, 6×6×6 k-mesh, spin-polarised): 28 s (bands at 9 k-points) and 31 s (bands at 15 k-points) on 4 vCPUs (AMD EPYC).", "Together these used 58 vCPU-minutes."]}}